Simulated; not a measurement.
{"formula": "AcBiCr2O6", "space_group": "R3", "property": "electric field gradients and quadrupole couplings", "method": {"name": "r²SCAN+U (U = 1 eV on Cr)", "program": "dft", "known_error": "In our tests on 74 crystals, none a known magnet or with a U, 83 quadrupole couplings lay typically 10% from the measured ones, but small ones can be far off, and in four salts with nearly degenerate d orbitals Fe's Mössbauer splittings were mostly 1.6 to 3 times too large."}, "notes": ["The gradients are for atoms at rest. Vzz is the tensor's principal value of largest size. A coupling is the size of eQVzz/h, for the isotope's tabulated quadrupole moment Q (Stone, IAEA, INDC(NDS)-0833, 2021, and for Bi arXiv:2503.19488). A site's number counts its element's sites in the structure's order. The gradients are calculated with harder PAW data than usual, which can change the gradients at elements other than Bi by about a tenth.", "Spin–orbit coupling is left out, which can move the gradients at and beside Bi. In our tests it moved some heavy elements' by next to nothing, and Bi's in Bi₂Se₃ by over half.", "The gradients are those of the magnetic state, whose order, uneven filling of the orbitals or slight distortion can give a site a gradient or an asymmetry that the structure's symmetry forbids. Where it makes a site's atoms differ, the largest is given. An NQR line leaves out the hyperfine field of that order, which would split it.", "The remaining notes are on the crystal's structure and ground state.", "In our tests on oxides, the gap in r²SCAN with a U missed measured ones by 0.5 eV on average, and was about as often too wide as too narrow.", "With spin–orbit coupling a gap in r²SCAN+U is usually too narrow, so it needn't be nearer the real one than the gap without.", "r²SCAN+U can choose the wrong magnetic order, or give one to a crystal that really has none."], "structure": {"cell": {"a": 5.567, "c": 13.589}, "sites": [["Bi", "3a", 0, 0, 0], ["Cr", "3a", 0, 0, 0.2254], ["Cr", "3a", 0, 0, 0.7209], ["Ac", "3a", 0, 0, 0.4768], ["O", "9b", 0.1068, 0.3328, 0.3053], ["O", "9b", 0.1315, 0.7811, 0.7969]], "relaxed_in": "r²SCAN+U (U = 1 eV on Cr)", "starting_structure": "a calculated one from the Alexandria database"}, "values": {"sites": {"Bi": {"Vzz_1e21_V_per_m2": -19.4, "asymmetry": 0.0, "Vzz_axis": "along c", "isotope": "209Bi", "quadrupole_coupling_size_MHz": 198, "highest_NQR_line_MHz": 33.0}, "Cr1": {"Vzz_1e21_V_per_m2": -0.21, "asymmetry": 0.0, "isotope": "53Cr", "quadrupole_coupling_size_MHz": 0.763, "highest_NQR_line_MHz": 0.382}, "Cr2": {"Vzz_1e21_V_per_m2": 0.8, "asymmetry": 0.0, "isotope": "53Cr", "quadrupole_coupling_size_MHz": 2.91, "highest_NQR_line_MHz": 1.46}, "Ac": {"Vzz_1e21_V_per_m2": 9.62, "asymmetry": 0.0}, "O1": {"Vzz_1e21_V_per_m2": 4.22, "asymmetry": 0.75, "isotope": "17O", "quadrupole_coupling_size_MHz": 2.61, "highest_NQR_line_MHz": 0.72}, "O2": {"Vzz_1e21_V_per_m2": -5.03, "asymmetry": 0.39, "isotope": "17O", "quadrupole_coupling_size_MHz": 3.11, "highest_NQR_line_MHz": 0.907}}}, "ground_state": {"method": "r²SCAN+U", "program": "dft", "energy_above_hull_meV_per_atom": 12, "magnetic_order": "ferrimagnetic"}, "notes_on_the_results": {"notes": ["By Löwdin's projections, Bi's p orbital along the axis of Vzz holds 0.57 electrons, and the two across it 0.52 each on average. These counts move charge from anions to cations, so they compare only between sites with like neighbours, and to about 0.03 electron. In our tests an imbalance of under 0.2 electron followed the gradient poorly.", "The remaining notes are on the crystal's structure and ground state.", "Its opposed Cr moments are equal, as in an antiferromagnet, and it counts as ferrimagnetic only because no symmetry relates their sites."]}, "run_times": {"this_property": ["r²SCAN+U single point with electric field gradients (10 atoms, 7×7×7 k-mesh, spin-polarised, 800 eV cutoff): 4.0 min on 4 vCPUs (Intel Xeon).", "r²SCAN+U single point (10 atoms, 7×7×7 k-mesh, spin-polarised): 2.4 min on 4 vCPUs (Intel Xeon).", "Together these used 25 vCPU-minutes."]}}